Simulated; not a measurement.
{"formula": "BaMo2(P2O7)2", "space_group": "C2/c", "property": "surface energy and band edges", "of": {"face": "(2 0 -1)", "terminations": ["O, with half a plane of O at 0.41 Å, O (out of PO) at 0.57 Å, Ba (out of BaMo) at 0.90 Å, P (out of PO) at 1.17 Å, half a plane of O at 1.43 Å, PO at 1.69 Å and 2 O at 2.04 Å beneath it as cut", "O, with half a plane of O at 0.41 Å, O (out of PO) at 0.57 Å, Mo (out of BaMo) at 0.90 Å, P (out of PO) at 1.17 Å, half a plane of O at 1.43 Å, PO at 1.69 Å and 2 O at 2.04 Å beneath it as cut"]}, "method": {"name": "r²SCAN+U (U = 2.7 eV on Mo) on a slab, with HSE06 for the band edges that are marked so", "program": "dft"}, "notes": ["The cut isn't flat, but goes round some atoms.", "The slab's two sides differ, so its energy and stress are their means, and any pair of numbers is in the order of the terminations.", "With a U, the d or f electrons at a face may have several states, and no other was sought.", "The slab is bare and stoichiometric. A learned potential (PET-OMat) chose its cut and starting positions, from which r²SCAN+U relaxed it, with its middle held.", "The remaining notes are on the crystal's structure and ground state.", "The gap in r²SCAN+U may be too narrow, but a U on Mo or W can also open a gap in a crystal that is really a metal.", "r²SCAN+U can choose the wrong magnetic order, or give one to a crystal that really has none."], "caution": "Some of these results are doubtful; see the notes after them.", "structure": {"cell": {"a": 10.884, "b": 10.68, "c": 9.871, "beta": 103.68}, "sites": [["Ba", "4c", 0.25, 0.25, 0], ["Mo", "4a", 0, 0, 0], ["Mo", "4e", 0, 0.4507, 0.25], ["P", "8f", 0.055, 0.3086, 0.5588], ["P", "8f", 0.2239, 0.0454, 0.301], ["O", "8f", 0.0154, 0.1783, 0.5937], ["O", "8f", 0.0379, 0.402, 0.9018], ["O", "8f", 0.0632, 0.3193, 0.4093], ["O", "8f", 0.1342, 0.0859, 0.1659], ["O", "8f", 0.1622, 0.0131, 0.4182], ["O", "8f", 0.1851, 0.4405, 0.2125], ["O", "8f", 0.1917, 0.3291, 0.6609]], "relaxed_in": "r²SCAN+U (U = 2.7 eV on Mo)", "starting_structure": "a measured one from the Crystallography Open Database", "slab": {"atoms": 126, "thickness_A": 15.5, "surface_cell": {"a": 10.68, "b": 11.41, "gamma": 117.9}}}, "values": {"mean_surface_energy_J_per_m2": null, "ionisation_energy_eV": null, "electron_affinity_eV": null}, "ground_state": {"method": "r²SCAN+U", "program": "dft", "energy_above_hull_meV_per_atom": 0, "magnetic_order": "ferrimagnetic", "kind_of_order_is_decided_in_this_method": false}, "notes_on_the_results": {"notes": ["Those differ slightly, which adds to the error of any difference between the runs, and can by itself fail a check.", "The slab, or the cell that it's set against, may not have kept the crystal's state of spins and orbitals, since the slab has under a quarter of that cell's gap. So its figures are unreliable, and none is given as a value.", "The cut breaks 8.4 Ba–O (2.80 to 3.12 Å) and 8.4 Mo–O (2.11 to 2.14 Å) bonds per nm², besides 0.9 Ba–O (3.36 Å) contacts, for the two new faces together.", "The remaining notes are on the crystal's structure and ground state.", "The magnetic order is undecided, since the lowest states are too close to rank with confidence.", "The gap depends on the order: in r²SCAN+U and on the same k-points, another state, with opposed spins and no net moment, has a gap that is 0.08 eV wider."], "on_the_method": {"known_error": "None applies, since it gives no value."}}, "run_times": {"this_property": ["The learned potential PET-OMat, first guess at the structure, which DFT may not use (42 atoms): 14 s on 4 vCPUs (AMD EPYC).", "The learned potential PET-OMat, screening and relaxations of candidate slabs, 6 runs: from 11 s (at most 96 atoms) to 9.6 min (at most 96 atoms, 7 faces) on 16 vCPUs, summing to 29 min.", "r²SCAN+U relaxation in a fixed cell, 5 runs (spin-polarised, cell with vacuum): from 2.5 min (84 atoms, 4 k-points, 8 steps) to 15 min (126 atoms, 6 k-points, 10 steps) on 16 vCPUs (AMD EPYC), summing to 41 min.", "r²SCAN+U single point, 20 runs (spin-polarised): from 16 s (42 atoms, 20 k-points) to 51 min (126 atoms, 36 k-points, cell with vacuum) on 16 vCPUs (AMD EPYC), summing to 2.7 h.", "r²SCAN+U single point, 2 runs (210 atoms, 25 k-points, spin-polarised, cell with vacuum): 30 to 32 min each on 32 vCPUs (AMD EPYC).", "r²SCAN+U single point with band energies, 4 runs (spin-polarised): from 18 s (42 atoms, 12 k-points, bands at 1 k-point) to 20 min (126 atoms, 30 k-points, bands at 14 k-points, cell with vacuum) on 16 vCPUs (AMD EPYC), summing to 28 min.", "HSE06 single point, 3 runs (spin-polarised): from 59 s (42 atoms, 12 k-points) to 8.6 min (84 atoms, 4 k-points, cell with vacuum) on 16 vCPUs (AMD EPYC), summing to 16 min.", "PBEsol+U single point (42 atoms, 9 k-points, spin-polarised): 22 s on 4 vCPUs (AMD EPYC).", "HSE06 single point (42 atoms, 12 k-points, spin-polarised): 22 min on 16 vCPUs (Intel Xeon).", "Together these used 113 vCPU-hours.", "These runs were for 5 cuts of its faces together."]}}